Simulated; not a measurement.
{"conductor": "Mo2N (fcc metal with ordered N in half of its octahedral holes)", "space_group": "I4_1/amd (141)", "shape": "a free-standing (100) film", "atoms_in_the_bare_cut's_repeat": "Mo4N2", "nominal_thickness_nm_at_r²SCAN's_lattice": 0.21, "series": ["The (100) films of Mo2N (fcc metal with ordered N in half of its octahedral holes)"], "about": "The ballistic conductance counts the channels that are open along the current, with the atoms at rest. It's the most that this perfect periodic structure could pass, with ideal contacts, and isn't a resistivity: a real line conducts far less once it's longer than a mean free path, and roughness can scatter its surface's states most.", "method": "Plane-wave PAW DFT in VASP, in r²SCAN, PBEsol and RPBE, at 450 eV, with the datasets N and Mo_pv, about 15 Å of vacuum and no dipole correction. The structure is r²SCAN's, and in PBEsol and RPBE it's scaled evenly to that method's own bulk volume, without being relaxed again. The self-consistent run, which gives the work function, has a Gaussian smearing of 0.06 eV, and k-points that span 60 Å or more. In its fixed potential we took the bands and their slopes at 1108 k-points in r²SCAN, on a mesh that is 3 times as fine near the Fermi level. Our own script then continued each level linearly across its cell of that mesh, found the chemical potential at 300 K, and averaged the number of open channels over the electrons' energies. The bulk's values are calculated likewise, along the same direction. The nominal thickness is that of a layer that holds the conductor's atoms at the bulk's mean volume for an atom. The excess energy is at 0 K, over as much of the bulk crystal as its atoms make. 1 fΩ m² is 10⁻¹⁵ Ω m², and one quantum is 77.5 µS.", "structure_found_by": "It's a flat cut through the crystal. It keeps r²SCAN's bulk lattice along its plane, in the shortest repeat. PBEsol relaxed all its atoms, both as cut and from a shaken start with no symmetry. The shaken one ended 0.075 eV lower, and r²SCAN then relaxed that. Longer repeats and other packings weren't searched, so it needn't be the lowest form, and a real film might reconstruct or break up. r²SCAN's relaxation has 0.1 eV of smearing, and k-points that span 40 Å or more. With those it also tried a start with parallel moments and one with mixed signs. The cell is 0.967 eV lower with moments, so it was relaxed again with them, and the other methods start from those. Each method's final run also started from larger moments, whose state is taken, with no further relaxation, if it's over 3 meV lower. Another magnetic order may be lower still.", "tests": "Our sums gave free electrons' exact conductance within 1% in one, two and three dimensions, but they can miscount at a node or a small gap, usually upwards, unless the mesh there is very fine. Several metals' bulk conductances are within about 1% of those that a second code, our DFT code, gave by another method, and CoSi's and CuAl2's within 3%. A finer mesh moved most tested bulks' by at most about 1%. In seven films, of Cu, Ru, Mo, NiAl, MoP, CoSi and NbAs, a cutoff of 600 eV, 5 Å more vacuum, denser k-points or a finer mesh for the bands moved r²SCAN's conductance by at most 1.1%, its excess energy by 0.4% and its work function by 0.03 eV (0.7%). ", "lab_check": "The conductance hasn't been checked against measurements. The work functions missed our check, on 24 clean faces of ten elements, in films of 1.5 nm or more, against Derry, Kern and Worth's recommended values (as arXiv:1902.07811 quotes them). On average r²SCAN's were 0.28 eV (5.9%) off, PBEsol's 0.20 eV (4.2%) and RPBE's 0.41 eV (8.7%), mostly too low, where our mark was 5%. Their changes between faces were 38 to 43% off, against a mark of 35%, though about 89% had the right sign.", "doubts": ["Some of these results are doubtful; see the notes after them."], "results": {"r²SCAN": {"ballistic_conductance_along": {"[010]": {"in_quanta_of_2e2_over_h_per_nm_of_width": 2.77, "per_area_of_the_cross_section_per_fOhm_m2": 1.01, "the_bulk's_per_fOhm_m2": 0.922, "over_the_bulk's": 1.09, "quanta_with_the_chemical_potential_shifted_by_eV": {"-0.2": 2.9, "-0.1": 2.99, "+0.1": 2.46, "+0.2": 1.9}, "percent_in_the_up_spin": 50, "conductivity_over_the_bulk's_if_all_states_had_one_lifetime": 1.11}, "[001]": {"in_quanta_of_2e2_over_h_per_nm_of_width": 3.02, "per_area_of_the_cross_section_per_fOhm_m2": 1.1, "the_bulk's_per_fOhm_m2": 0.853, "over_the_bulk's": 1.29, "quanta_with_the_chemical_potential_shifted_by_eV": {"-0.2": 2.83, "-0.1": 3.16, "+0.1": 1.91, "+0.2": 1.01}, "percent_in_the_up_spin": 50, "conductivity_over_the_bulk's_if_all_states_had_one_lifetime": 1.15}}, "density_of_states_at_the_chemical_potential_per_eV_and_atom_of_the_conductor": 0.909, "the_bulk's_density_of_states": 0.662, "work_function_eV": 4.7, "excess_energy_eV_per_atom": 1.606, "excess_energy_per_nominal_surface_J_m2": 2.29, "moments_in_the_atoms'_spheres_muB": {"least": -2.12, "most": 2.12, "sum": 0.0}}, "PBEsol": {"lengths_scaled_by": 0.9936, "ballistic_conductance_along": {"[010]": {"in_quanta_of_2e2_over_h_per_nm_of_width": 4.4, "per_area_of_the_cross_section_per_fOhm_m2": 1.61, "the_bulk's_per_fOhm_m2": 0.954, "over_the_bulk's": 1.69, "quanta_with_the_chemical_potential_shifted_by_eV": {"-0.2": 5.38, "-0.1": 5.41, "+0.1": 3.29, "+0.2": 2.78}, "percent_in_the_up_spin": 50, "conductivity_over_the_bulk's_if_all_states_had_one_lifetime": 2.13}, "[001]": {"in_quanta_of_2e2_over_h_per_nm_of_width": 2.67, "per_area_of_the_cross_section_per_fOhm_m2": 0.98, "the_bulk's_per_fOhm_m2": 0.892, "over_the_bulk's": 1.1, "quanta_with_the_chemical_potential_shifted_by_eV": {"-0.2": 2.77, "-0.1": 2.59, "+0.1": 2.15, "+0.2": 1.77}, "percent_in_the_up_spin": 50, "conductivity_over_the_bulk's_if_all_states_had_one_lifetime": 1.05}}, "density_of_states_at_the_chemical_potential_per_eV_and_atom_of_the_conductor": 0.992, "the_bulk's_density_of_states": 0.718, "work_function_eV": 4.91, "excess_energy_eV_per_atom": 1.879, "excess_energy_per_nominal_surface_J_m2": 2.71, "moments_in_the_atoms'_spheres_muB": {"least": -1.52, "most": 1.52, "sum": 0.0}}, "RPBE": {"lengths_scaled_by": 1.0072, "ballistic_conductance_along": {"[010]": {"in_quanta_of_2e2_over_h_per_nm_of_width": 4.0, "per_area_of_the_cross_section_per_fOhm_m2": 1.45, "the_bulk's_per_fOhm_m2": 0.923, "over_the_bulk's": 1.57, "quanta_with_the_chemical_potential_shifted_by_eV": {"-0.2": 3.16, "-0.1": 3.77, "+0.1": 2.76, "+0.2": 2.1}, "percent_in_the_up_spin": 50, "conductivity_over_the_bulk's_if_all_states_had_one_lifetime": 1.7}, "[001]": {"in_quanta_of_2e2_over_h_per_nm_of_width": 2.53, "per_area_of_the_cross_section_per_fOhm_m2": 0.916, "the_bulk's_per_fOhm_m2": 0.864, "over_the_bulk's": 1.06, "quanta_with_the_chemical_potential_shifted_by_eV": {"-0.2": 2.61, "-0.1": 2.78, "+0.1": 1.74, "+0.2": 1.16}, "percent_in_the_up_spin": 50, "conductivity_over_the_bulk's_if_all_states_had_one_lifetime": 1.07}}, "density_of_states_at_the_chemical_potential_per_eV_and_atom_of_the_conductor": 1.32, "the_bulk's_density_of_states": 0.756, "work_function_eV": 4.6, "excess_energy_eV_per_atom": 1.464, "excess_energy_per_nominal_surface_J_m2": 2.06, "moments_in_the_atoms'_spheres_muB": {"least": -1.86, "most": 1.86, "sum": 0.0}}, "PBEsol+SOC": {"no_result": "It's magnetic in PBEsol, and we added spin–orbit coupling only where there are no moments."}}, "agreement_on_the_conductance_per_area": {"[010]": {"range_across_methods_as_percent_of_their_mean": 44, "it_is": "above the bulk's in every method"}, "[001]": {"range_across_methods_as_percent_of_their_mean": 18, "it_is": "above the bulk's in every method"}}, "inside_the_film": {"about": "In r²SCAN. The shares of the conductance along [010] weigh each state by its projections on the atoms' spheres, which favour d orbitals.", "layers": 1, "percent_of_the_conductance_by_layer_from_the_top": [["Mo4N2", 100.0]]}, "structure_in_r²SCAN": {"repeat_A": [[4.2553, 0.0, 0.0], [0.0, 7.925, 0.0]], "currents'_directions": {"[010]": [1.0, 0.0, 0.0], "[001]": [0.0, 1.0, 0.0]}, "atoms_A": [["N", 2.136, 2.143, 7.469], ["N", 0.002, 7.77, 7.459], ["Mo", 0.004, 5.681, 7.464], ["Mo", 2.131, 7.984, 7.459], ["Mo", 2.134, 4.232, 7.464], ["Mo", 0.007, 1.929, 7.469]], "their_moments_muB": [0.03, -0.03, -2.11, 2.12, 2.11, -2.12]}, "notes_on_the_results": {"doubts": ["It has moments in r²SCAN, unlike the bulk in these runs. r²SCAN tends to overestimate a metal's moments, so they may be too large or spurious."]}, "run_times": ["r²SCAN relaxation of a bulk crystal, in VASP, 2 runs (6 atoms): 100 to 253 s each on 16 vCPUs (AMD EPYC).", "r²SCAN bands of a bulk crystal, in VASP (6 atoms): 854 s on 32 vCPUs (AMD EPYC).", "PBEsol relaxation of a bulk crystal, in VASP, 2 runs (6 atoms): 68 to 248 s each on 16 vCPUs (AMD EPYC).", "PBEsol bands of a bulk crystal, in VASP (6 atoms): 453 s on 32 vCPUs (AMD EPYC).", "RPBE relaxation of a bulk crystal, in VASP, 2 runs (6 atoms): 70 to 256 s each on 16 vCPUs (AMD EPYC).", "RPBE bands of a bulk crystal, in VASP (6 atoms): 467 s on 32 vCPUs (AMD EPYC).", "PBEsol bands with spin–orbit coupling of a bulk crystal, in VASP (6 atoms): 1,297 s on 32 vCPUs (AMD EPYC).", "PBEsol relaxation of a film, in VASP, 2 runs (6 atoms): 79 to 402 s each on 16 vCPUs (AMD EPYC).", "r²SCAN relaxation of a film, in VASP, 2 runs (6 atoms): 578 to 3,066 s each on 16 vCPUs (AMD EPYC).", "r²SCAN single point of a film, in VASP, 3 runs (6 atoms): 255 to 1,365 s each on 16 vCPUs (AMD EPYC).", "r²SCAN relaxation of a film, in VASP, which ended unfinished (6 atoms): 2,536 s on 16 vCPUs (AMD EPYC).", "r²SCAN bands of a film, in VASP (6 atoms): 7,998 s on 16 vCPUs (AMD EPYC).", "r²SCAN single point of a bulk crystal, in VASP (6 atoms): 500 s on 16 vCPUs (AMD EPYC).", "PBEsol bands of a film, in VASP (6 atoms): 4,839 s on 16 vCPUs (AMD EPYC).", "PBEsol single point of a film, in VASP (6 atoms): 228 s on 16 vCPUs (Intel Xeon).", "PBEsol single point of a bulk crystal, in VASP (6 atoms): 229 s on 16 vCPUs (AMD EPYC).", "RPBE bands of a film, in VASP (6 atoms): 4,659 s on 16 vCPUs (AMD EPYC).", "RPBE single point of a film, in VASP (6 atoms): 429 s on 16 vCPUs (Intel Xeon).", "RPBE single point of a bulk crystal, in VASP (6 atoms): 113 s on 16 vCPUs (Intel Xeon)."]}